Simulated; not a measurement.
{"formula": "PtTe5", "space_group": "C2/m", "property": "orbital make-up of the electronic states", "method": {"name": "r²SCAN+rVV10, with Löwdin's projections of the states", "program": "our DFT code", "known_error": "In our tests on 61 crystals, our DFT code and VASP agreed within 0.05 eV on a centre and 1 point on a share nine times in ten, but another choice of orbitals often changes a share by 10 to 60% of itself, and typically moves a centre by 0.1 eV, or by 0.3 for an early metal's d and 0.7 for a metal's p."}, "notes": ["Our DFT code projects the states on free atoms' orbitals, made orthogonal by Löwdin's method, and our own script averages over energy, so counts and shares are approximate.", "A shell's centre is the mean energy of the middle 80% of its filled states, over all its element's atoms, and its marks are the means around their 10% and 90% points. Its count includes its share of the bonds, so a formally empty shell has one too.", "Energies are from the Fermi level, and states are counted down to −12 eV, or −17 for Te 5s and Te 5p. A shell may have gaps between its marks, so its centre is a mean and needn't be a level. Weight in a distant band can pull a mark far out, and the centre too.", "Densities of states are of both spins, and are converged to about 5%, except beside narrow peaks and in dips. Those at the Fermi level are averaged over about 0.1 eV, so beside a steep edge they take in its tail.", "The rest of the states lies in shells that aren't named, such as most elements' outer s, or in no orbital, as between the atoms. Most metals' empty p shells aren't projected on, so their neighbours' counts and shares take in part of that weight.", "These states are calculated without spin–orbit coupling, which would split Pt 5d and Te 5p."], "caution": "The crystal's structure or ground state is in some doubt; see the notes after the results.", "values": {"filled_shells": {"Pt 5d": {"electrons_per_atom": 8.8, "centre_eV": -4.12, "lower_mark_eV": -5.6, "upper_mark_eV": -2.3}, "Te 5s": {"electrons_per_atom": 1.9, "centre_eV": -11.74, "lower_mark_eV": -13.6, "upper_mark_eV": -6.6}, "Te 5p": {"electrons_per_atom": 4.0, "centre_eV": -3.62, "lower_mark_eV": -6.9, "upper_mark_eV": -0.9}}, "states_at_the_fermi_level_per_eV_per_atom": 0.31, "mean_states_per_eV_per_atom_in_ranges_from_the_fermi_level": {"−1.5 to 0 eV": 0.48, "−0.3 to 0 eV": 0.31, "0 to 0.3 eV": 0.4, "0 to 1.5 eV": 0.57}, "shares_at_the_fermi_level_percent": {"Te 5p": 76, "Pt 5d": 14, "Te 5s": 5, "the rest": 5}, "states_at_the_fermi_level_per_eV_per_atom_of_its_element": {"Pt 5d": 0.27, "Te 5s": 0.019, "Te 5p": 0.28}}, "structure": {"cell": {"a": 12.683, "b": 4.068, "c": 7.829, "beta": 121.25}, "sites": [["Pt", "2a", 0, 0, 0], ["Te", "2d", 0, 0.5, 0.5], ["Te", "4i", 0.1614, 0, 0.8579], ["Te", "4i", 0.374, 0, 0.7456]], "relaxed_in": "r²SCAN+rVV10", "starting_structure": "a calculated one from the Alexandria database"}, "ground_state": {"method": "r²SCAN+rVV10", "program": "our DFT code", "energy_above_hull_meV_per_atom": 66, "magnetic_order": "none"}, "notes_on_the_results": {"notes": ["Within 1.5 eV of the Fermi level the density of states, per eV and atom and averaged over about 0.1 eV, is highest (0.67) at +1.30 eV. Within 1.5 eV of the Fermi level it is lowest (0.29) at −0.05 eV.", "The remaining notes are on the crystal's structure and ground state.", "Another structure of this formula, one from Alexandria in space group P2/m, lies 28 meV per atom below the crystal."]}, "run_times": {"this_property": ["Our DFT code, r²SCAN+rVV10 single point with density of states (6 atoms, 10×10×10 k-mesh, 18×18×18 k-mesh for the density of states): 80 s on 16 vCPUs (AMD EPYC)."]}}